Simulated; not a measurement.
{"formula": "Y3Co2Cu", "space_group": "P4/mmm", "property": "plasma frequency and Fermi velocity", "method": {"name": "r²SCAN", "program": "The DFT code and BoltzTraP2 26.3.1", "known_error": "In our tests on 28 metals, its plasma frequencies missed the measured ones by 13% in the median and were mostly too high, most of all in the magnets Fe and FeSn, at 1.7 and 2.6 times the measured."}, "notes": ["BoltzTraP2 interpolated the bands from 600 irreducible k-points. The sums over the Fermi surface are at 300 K, without spin–orbit coupling. The plasma frequency is Drude's, unscreened. All electrons are taken to have one mean free path λ, which isn't calculated. Correlations that make electrons heavier are left out.", "These are the figures of the magnetic order that is given, and can change much with that order.", "The remaining notes are on the crystal's structure and ground state.", "r²SCAN puts the magnetic metals Cr, Fe and Co too low in energy beside many of their compounds, so one that has been made can seem unstable, most of all where that element is among its competing phases.", "r²SCAN can give a metal moments that are too large, or that the real one lacks, and can choose the wrong order."], "structure": {"cell": {"a": 3.405, "c": 10.334}, "sites": [["Y", "1a", 0, 0, 0], ["Y", "2g", 0, 0, 0.3249], ["Co", "2h", 0.5, 0.5, 0.1676], ["Cu", "1d", 0.5, 0.5, 0.5]], "relaxed_in": "r²SCAN", "starting_structure": "a calculated one from the Alexandria database"}, "values": {"plasma_frequency_eV": 3.21, "rms_fermi_velocity_1e5_m_per_s": 3.92, "resistivity_times_mean_free_path_1e-16_ohm_m2": 19.9, "lowest_plasma_frequency_eV": 2.25, "highest_plasma_frequency_eV": 3.6, "resistivity_times_mean_free_path_along_best_axis_1e-16_ohm_m2": 15.9, "resistivity_times_mean_free_path_along_worst_axis_1e-16_ohm_m2": 40.9}, "ground_state": {"method": "r²SCAN", "program": "dft", "energy_above_hull_meV_per_atom": 16, "magnetic_order": "antiferromagnetic"}, "notes_on_the_results": {"notes": ["The plasma frequency is 3.60 eV in the ab plane and 2.25 along c, with a root mean square of 3.21. On their own k-mesh, these sums have 0.51 states per eV and atom at the Fermi level.", "The resistivity times λ is 15.9 × 10⁻¹⁶ Ω m² in the ab plane and 40.9 along c, with a harmonic mean of 19.9."]}, "run_times": {"this_property": ["r²SCAN single point with band energies, 8 runs (12 atoms, 400 k-points, spin-polarised): from 19 s (bands at 56 k-points) to 59 s (bands at 300 k-points) on 16 vCPUs (AMD EPYC), summing to 5.0 min.", "BoltzTraP2, band interpolation and Boltzmann transport, 4 runs (12 atoms, 14 bands): from 5 s (56 irreducible k-points) to 9 s (600 irreducible k-points) on 4 vCPUs (AMD EPYC), summing to 27 s.", "Together these used 82 vCPU-minutes."]}}